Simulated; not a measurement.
{"series": "insertion in a surface bond, as the reaction changes (crystal: InP; face: (001)-2×2; cover of the other sites: H; at a surface P atom)", "what_changes": "the reaction", "about": "These values are gathered from the members' own records, and the series may have further members that aren't given here. A pair of members is compared in the methods that have both. The methods disagree on it if two put it in opposite orders, each by more than any stated margin, and it's otherwise too close to tell if one is within that margin. Signs are counted likewise. A percentage is null where the mean size is within the margin. Agreement between methods doesn't show that they're right.", "quantities": [{"quantity": "the reaction energy, in eV", "methods_and_checks": ["Plane-wave PAW DFT on slabs in the DFT code, with no zero-point terms. A learned potential proposed the structures, r²SCAN+rVV10 converged them, and any other method is a single point on those. This sort of step hasn't been checked against measurements. Where 17 of our saddles' energies from the gas were set against experiments, mostly for small molecules on silicon and metals, r²SCAN+rVV10 was off by 0.38 eV on average (70% of their mean size), and too low in 16. On the same structures the error was 0.30 eV (55%) in rev-vdW-DF2, 0.28 eV (51%) in RPBE. RPBE has no dispersion term, so can put a state that dispersion binds, as it does a large adsorbed molecule, far too high. The methods' agreement is therefore also counted without it."], "members": [{"member": "GaCH₃(g) + H* → GaH(CH₃)*", "note": "Its own record lists a doubt.", "r²SCAN+rVV10": -1.77, "HSE06-D3(BJ)": -1.74, "rev-vdW-DF2": -1.41, "RPBE": -0.87}, {"member": "InCH₃(g) + H* → InH(CH₃)*", "note": "Its own record lists a doubt.", "r²SCAN+rVV10": -1.32, "HSE06-D3(BJ)": -1.33, "rev-vdW-DF2": -0.99, "RPBE": -0.38}], "agreement": {"margin": 0.03, "all methods but RPBE": {"on_each_member's_sign": {"agree": 2, "disagree": 0}, "on_each_pair's_order": {"agree": 1, "disagree": 0}}, "all methods": {"on_each_member's_sign": {"agree": 2, "disagree": 0}, "on_each_pair's_order": {"agree": 1, "disagree": 0}}, "HSE06-D3(BJ) against r²SCAN+rVV10": {"on_each_member's_sign": {"agree": 2, "disagree": 0}, "on_each_pair's_order": {"agree": 1, "disagree": 0}, "mean_difference": 0.01, "mean_absolute_difference_as_percent_of_the_mean_size": 1.3, "mean_absolute_difference_in_changes_between_members_as_percent_of_their_mean_size": 8.9}, "rev-vdW-DF2 against r²SCAN+rVV10": {"on_each_member's_sign": {"agree": 2, "disagree": 0}, "on_each_pair's_order": {"agree": 1, "disagree": 0}, "mean_difference": 0.345, "mean_absolute_difference_as_percent_of_the_mean_size": 22.3, "mean_absolute_difference_in_changes_between_members_as_percent_of_their_mean_size": 6.7}, "RPBE against r²SCAN+rVV10": {"on_each_member's_sign": {"agree": 2, "disagree": 0}, "on_each_pair's_order": {"agree": 1, "disagree": 0}, "mean_difference": 0.92, "mean_absolute_difference_as_percent_of_the_mean_size": 59.5, "mean_absolute_difference_in_changes_between_members_as_percent_of_their_mean_size": 8.9}}}]}